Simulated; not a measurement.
{"formula": "La8NiIr5", "space_group": "I-4", "property": "Mössbauer parameters", "of": {"nucleus": "193Ir"}, "method": {"name": "r²SCAN", "program": "dft", "known_error": "These runs use's own PAW data, which differ from the ground state's."}, "notes": ["Spin–orbit coupling is left out, which can move the gradients at and beside Ir. In our tests it moved some heavy elements' by next to nothing, and Bi's in Bi₂Se₃ by over half."], "values": {"sites": {"Ir1": {"isomer_shift_mm_per_s": 2.96, "quadrupole_splitting_mm_per_s": -4.0, "Vzz_1e21_V_per_m2": -26.0, "asymmetry": 0, "Vzz_axis": "along c"}, "Ir2": {"isomer_shift_mm_per_s": 2.99, "quadrupole_splitting_mm_per_s": -4.14, "Vzz_1e21_V_per_m2": -26.8, "asymmetry": 0.06, "Vzz_axis": "at right angles to c"}}, "mean_isomer_shift_mm_per_s": 2.98}, "structure": {"cell": {"a": 8.984, "c": 8.983}, "sites": [["La", "8g", 0.057, 0.3071, 0.9313], ["La", "8g", 0.0576, 0.1954, 0.3218], ["Ni", "2a", 0, 0, 0], ["Ir", "2c", 0, 0.5, 0.25], ["Ir", "8g", 0.1295, 0.2518, 0.6265]], "relaxed_in": "r²SCAN", "starting_structure": "a calculated one from the Alexandria database"}, "ground_state": {"method": "r²SCAN", "program": "dft", "energy_above_hull_meV_per_atom": 12, "magnetic_order": "none"}, "notes_on_the_results": {"notes": ["The parameters are for atoms at rest. Velocities are for the γ ray of 73 keV. The splitting has the sign of eQVzz, for the ground level's tabulated quadrupole moment Q of +751 mb (Stone, IAEA, INDC(NDS)-0833, 2021). A site's number counts its element's sites in the structure's order.", "By Löwdin's projections in the DFT code, Ir1's d orbitals hold 8.18 electrons, and dxy + dx²−y² − (dxz + dyz)/2 − dz² is −0.06, with z along the axis of Vzz; Ir2's d orbitals hold 8.17 electrons, and dxy + dx²−y² − (dxz + dyz)/2 − dz² is −0.06, with z along the axis of Vzz. These counts move charge from anions to cations, so they compare only between sites with like neighbours, and to about 0.03 electron. A positive imbalance makes Vzz more positive, but uneven p orbitals, which aren't counted, often outweigh it.", "The isomer shift is against Ir metal, from the density at the nucleus by a straight line that is fitted to the measured shifts of 7 sites. So few sites make the known error itself unsure, and five of them are complex ions, which we calculated in salts of our own choice."]}, "run_times": {"this_property": ["r²SCAN single point with electric field gradients (14 atoms, 500 k-points): 4.1 min on 4 vCPUs (Intel Xeon).", "r²SCAN single point with electric field gradients on a coarser k-mesh as a check (14 atoms, 256 k-points): 72 s on 4 vCPUs (Intel Xeon).", "r²SCAN single point (14 atoms, 256 k-points): 31 s on 16 vCPUs (AMD EPYC).", "Together these used 29 vCPU-minutes."]}}